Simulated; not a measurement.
{"formula": "Zr4MoC5", "space_group": "R-3m", "property": "orbital make-up of the electronic states", "method": {"name": "r²SCAN, with Löwdin's projections of the states", "program": "our DFT code", "known_error": "In our tests on 61 crystals, our DFT code and VASP agreed within 0.05 eV on a centre and 1 point on a share nine times in ten, but another choice of orbitals often changes a share by 10 to 60% of itself, and typically moves a centre by 0.1 eV, or by 0.3 for an early metal's d and 0.7 for a metal's p."}, "notes": ["Our DFT code projects the states on free atoms' orbitals, made orthogonal by Löwdin's method, and our own script averages over energy, so counts and shares are approximate.", "A shell's centre is the mean energy of the middle 80% of its filled states, over all its element's atoms, and its marks are the means around their 10% and 90% points. Its count includes its share of the bonds, so a formally empty shell has one too.", "Energies are from the Fermi level, and states are counted down to −17 eV. A shell may have gaps between its marks, so its centre is a mean and needn't be a level. Weight in a distant band can pull a mark far out, and the centre too.", "Densities of states are of both spins, and are converged to about 5%, except beside narrow peaks and in dips. Those at the Fermi level are averaged over about 0.1 eV, so beside a steep edge they take in its tail.", "The rest of the states lies in shells that aren't named, such as most elements' outer s, or in no orbital, as between the atoms. Most metals' empty p shells aren't projected on, so their neighbours' counts and shares take in part of that weight."], "values": {"filled_shells": {"Zr 4d": {"electrons_per_atom": 2.8, "centre_eV": null, "lower_mark_eV": null, "upper_mark_eV": -1.6}, "Mo 4d": {"electrons_per_atom": 4.8, "centre_eV": null, "lower_mark_eV": null, "upper_mark_eV": -0.6}, "C 2p": {"electrons_per_atom": 3.3, "centre_eV": -3.19, "lower_mark_eV": -5.1, "upper_mark_eV": -1.3}}, "states_at_the_fermi_level_per_eV_per_atom": 0.24, "mean_states_per_eV_per_atom_in_ranges_from_the_fermi_level": {"−1.5 to 0 eV": 0.24, "−0.3 to 0 eV": 0.21, "0 to 0.3 eV": 0.21, "0 to 1.5 eV": 0.36}, "shares_at_the_fermi_level_percent": {"Mo 4d": 41, "C 2p": 36, "Zr 4d": 18, "the rest": 4}, "states_at_the_fermi_level_per_eV_per_atom_of_its_element": {"Zr 4d": 0.11, "Mo 4d": 0.98, "C 2p": 0.17}}, "structure": {"cell": {"a": 3.277, "c": 40.106}, "sites": [["Zr", "6c", 0, 0, 0.2008], ["Zr", "6c", 0, 0, 0.3974], ["Mo", "3a", 0, 0, 0], ["C", "3b", 0, 0, 0.5], ["C", "6c", 0, 0, 0.0981], ["C", "6c", 0, 0, 0.3036]], "relaxed_in": "r²SCAN", "starting_structure": "a calculated one from the Materials Project"}, "ground_state": {"method": "r²SCAN", "program": "our DFT code", "energy_above_hull_meV_per_atom": 53, "magnetic_order": "none"}, "notes_on_the_results": {"notes": ["Part of Zr 4d lies far down, among the s bands, which pull its lower mark down to −9.7 eV, and can pull its centre too, which comes out at −3.64 eV, so neither is given as a value.", "Part of Mo 4d lies far down, among the s bands, which pull its lower mark down to −8.7 eV, and can pull its centre too, which comes out at −3.90 eV, so neither is given as a value.", "Within 1.5 eV of the Fermi level the density of states, per eV and atom and averaged over about 0.1 eV, is highest (0.53) at +0.80 eV. Within 1.5 eV of the Fermi level it is lowest (0.18) at +0.10 eV."]}, "run_times": {"this_property": ["Our DFT code, r²SCAN single point with density of states (10 atoms, 13×13×13 k-mesh, 23×23×23 k-mesh for the density of states): 44 s on 16 vCPUs (AMD EPYC)."]}}